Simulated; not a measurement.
{"formula": "BiSbTe3", "space_group": "P2/m", "property": "a dopant's or impurity's charge states, levels and formation energy", "of": {"defect": "Ta on Bi's site"}, "series": ["Guests on Bi's site in BiSbTe3 (P2/m)", "Ta on Bi's site in different crystals"], "results": {"r²SCAN+rVV10": {"method": {"name": "r²SCAN+rVV10 supercell at one k-point, searched from several starting structures in PBEsol, corrected for its size, and set against HSE06's band edges, with the energies of the states that are stable or nearly so from a larger supercell of 100 atoms at four k-points", "program": "VASP 6.6.1 for the supercells and the alignment of the band edges, and our DFT code for the host's permittivities, gap in HSE06 and competing phases, with our own scripts for the search, the relaxations and the size correction", "known_error": "As it's run here, against 33 measured levels of 4d and 5d metals on a site (21 in Si or Ge), this method was 0.18 eV off on average, or 14% of the gap (35% at worst), and mostly too high, where guessing mid-gap is 26% off. Any that it didn't find in the gap (5) count as at its edge. That passed our mark. For impurities of all sorts it missed our pass mark in Ge, since it lacked over a fifth of the levels and it often mistook the change from one guest to another: 29 levels were 24% of the gap off on average, and mostly too high. The tests of the method as it's run here weren't blind: the calculation, and our rules for which values count, were refined after results on those cases had been seen, though nothing was fitted to them. Formation energies were checked only for 8 interstitial 3d metals in Si, and were 0.43 eV (16%) from measured ones on average, and mostly too low.", "formation_energies": "They are VASP's, all shifted by under 0.01 eV, which is our DFT code's difference from it on single points at a charge of +2, each with its own elements. That is because VASP's PAW files here are lighter."}, "values": {"host_band_gap_in_HSE06_eV": 0.6, "stable_charges": [2, 1, 0], "further_charges_may_be_stable": true, "transition_levels": [{"charges": "+2/+1", "above_valence_band_eV": 0.45, "below_conduction_band_eV": 0.16}, {"charges": "+1/0", "above_valence_band_eV": 0.51, "below_conduction_band_eV": 0.09}], "formation_energy_with_fermi_level_at_valence_band_top_eV": {"+2": 0.35, "+1": 0.8, "0": 1.31}, "formation_energy_with_fermi_level_in_mid_gap_eV": 0.96, "growth_for_these_energies": {"favours_the_defect": "most", "chemical_potentials_from_elements_at_0_K_eV": {"Ta": -0.84, "Bi": -0.34}, "in_equilibrium_with": ["elemental Sb", "solid Sb₂Te₃ from the Materials Project", "solid Bi₂Te₃ from the Materials Project", "solid TaTe₂ from the Materials Project"]}, "unpaired_electrons": {"+2": 0, "+1": 1, "0": 2}, "capture_of_a_carrier": {"check_of_the_relaxation_energy": {"method": "r²SCAN+rVV10 in VASP, on its own structures, corrected for each cell's size", "in_the_first_supercell_at_one_k_point_eV": 0.1, "in_100_atoms_with_four_k_points_eV": 0.07}, "charge_before": 1, "captures": "hole", "zero_phonon_line_eV": 0.45, "relaxation_energy_eV": 0.1, "mean_phonon_energy_meV": null, "huang_rhys_factor": null, "classical_barrier_to_nonradiative_capture_eV": null, "emission_peak_if_radiative_eV": 0.34, "emission_width_at_300_K_eV": 0.17}}, "bader_charges": {"method": "Bader's partition of r²SCAN+rVV10's density in our DFT code, on VASP's structures and spins, in units of e. They are usually much smaller than formal charges.", "by_the_cell's_charge": {"+2": {"guest": 1.52, "atom_that_it_replaces": 0.77, "nearest_neighbours": [{"element": "Te", "count": 6, "mean_charge": -0.54, "in_the_perfect_crystal": -0.5}]}, "+1": {"guest": 1.42, "atom_that_it_replaces": 0.77, "nearest_neighbours": [{"element": "Te", "count": 6, "mean_charge": -0.56, "in_the_perfect_crystal": -0.5}]}, "0": {"guest": 1.3, "atom_that_it_replaces": 0.77, "nearest_neighbours": [{"element": "Te", "count": 6, "mean_charge": -0.57, "in_the_perfect_crystal": -0.5}]}}}, "second_code": {"method": "Our DFT code repeated the stable states in r²SCAN+rVV10 as single points on VASP's structures and spins, with its own PAW files and its own energies of the elements. It then searched each for a lower electronic state, with the spin free and the atoms held. The structures, the band edges, any change in a larger supercell and any hydrogen-like estimate are taken from the first calculation, so those aren't checked.", "levels_above_valence_band": {"(+2/+1)": {"VASP_eV": 0.45, "dft_eV": 0.44, "difference_as_percent_of_the_gap": -1.0}, "(+1/0)": {"VASP_eV": 0.51, "dft_eV": 0.51, "difference_as_percent_of_the_gap": 0.2}}, "formation_energy_from_the_elements_in_mid_gap": {"VASP_eV": 0.47, "dft_eV": 0.47, "difference_as_percent": -0.8}, "search_by_charge": {"+2": "It found no state more than 0.05 eV lower.", "+1": "It found no state more than 0.05 eV lower.", "0": "It found no state more than 0.05 eV lower."}}, "g0w0": {"method": "Our DFT code ran G₀W₀ from r²SCAN, without spin–orbit coupling, on the host's own cell, with a k-mesh of 4×2×2, and on the defect's closed shells, with the supercell's 50 sites and one k-point. A closed shell's quasiparticle gives the level with the atoms held, and our own code corrects that for the cell's size, taking its charge as a point. VASP's energy of the relaxation that follows is added where an electron leaves, and subtracted where one arrives. A level that takes several electrons at once is the mean of its steps. These levels weren't converged in the cell's size or checked against measurements, and a d or f level can depend strongly on the functional from which G₀W₀ starts.", "host's_gap_eV": 0.57, "levels": {"(+2/+1)": {"r²SCAN+rVV10's_level_as_percent_of_HSE06's_gap": 74, "G₀W₀'s_level_above_its_valence_band_eV": 0.52, "as_percent_of_its_gap": 90, "steps": [{"from_charge": 2, "to_charge": 1, "G₀W₀'s_level_with_the_atoms_held_eV": 0.59, "r²SCAN+rVV10's_relaxation_energy_eV": 0.06, "change_in_a_larger_supercell_eV": -0.01}]}}}}, "HSE06": {"method": {"name": "HSE06 supercell at one k-point, with the atoms relaxed from where r²SCAN+rVV10 left them after a search in PBEsol, and corrected for its size, with r²SCAN+rVV10's changes of energy in a larger supercell of 100 atoms at four k-points", "program": "Our DFT code, after the semilocal runs in VASP 6.6.1, with our own scripts for the search, the relaxations and the size correction", "known_error": "As it's run here, against 33 measured levels of 4d and 5d metals on a site (21 in Si or Ge), this method was 0.12 eV off on average, or 10% of the gap (32% at worst), and mostly too high, where guessing mid-gap is 26% off. Any that it didn't find in the gap (6) count as at its edge. That passed our mark. For impurities of all sorts it missed our pass mark in Ge, since it lacked over a fifth of the levels and it often mistook the change from one guest to another: 30 levels were 24% of the gap off on average, and mostly too high. The tests of the method as it's run here weren't blind: the calculation, and our rules for which values count, were refined after results on those cases had been seen, though nothing was fitted to them."}, "values": {"host_band_gap_eV": 0.63, "stable_charges": [2, 1, 0], "further_charges_may_be_stable": true, "transition_levels": [{"charges": "+2/+1", "above_valence_band_eV": 0.43, "below_conduction_band_eV": 0.2}, {"charges": "+1/0", "above_valence_band_eV": 0.52, "below_conduction_band_eV": 0.11}], "capture_of_a_carrier": {"check_of_the_relaxation_energy": {"method": "r²SCAN+rVV10 in VASP, on its own structures, corrected for each cell's size", "in_the_first_supercell_at_one_k_point_eV": 0.1, "in_100_atoms_with_four_k_points_eV": 0.07}, "charge_before": 1, "captures": "hole", "zero_phonon_line_eV": 0.43, "relaxation_energy_eV": 0.11, "mean_phonon_energy_meV": null, "huang_rhys_factor": null, "classical_barrier_to_nonradiative_capture_eV": null, "emission_peak_if_radiative_eV": 0.32, "emission_width_at_300_K_eV": 0.18}}}, "DD-RSH-CAM": {"method": {"name": "DD-RSH-CAM supercell at one k-point, with the atoms relaxed from where r²SCAN+rVV10 left them after a search in PBEsol, and corrected for its size, with r²SCAN+rVV10's changes of energy in a larger supercell of 100 atoms at four k-points", "program": "Our DFT code, after the semilocal runs in VASP 6.6.1, with our own scripts for the search, the relaxations and the size correction", "known_error": "As it's run here, against 31 measured levels of 4d and 5d metals on a site (21 in Si or Ge), this method was 0.17 eV off on average, or 13% of the gap (32% at worst), and mostly too high, where guessing mid-gap is 25% off. Any that it didn't find in the gap (6) count as at its edge. That passed our mark. It gave no value for 2 more. For impurities of all sorts it missed our pass mark in Ge, since it lacked over a fifth of the levels and it often mistook the change from one guest to another: 30 levels were 23% of the gap off on average, and mostly too high. The tests of the method as it's run here weren't blind: the calculation, and our rules for which values count, were refined after results on those cases had been seen, though nothing was fitted to them."}, "values": {"host_band_gap_eV": 0.47, "stable_charges": [2, 1, 0], "further_charges_may_be_stable": true, "transition_levels": [{"charges": "+2/+1", "above_valence_band_eV": 0.31, "below_conduction_band_eV": 0.16}, {"charges": "+1/0", "above_valence_band_eV": 0.39, "below_conduction_band_eV": 0.08}], "capture_of_a_carrier": {"check_of_the_relaxation_energy": {"method": "r²SCAN+rVV10 in VASP, on its own structures, corrected for each cell's size", "in_the_first_supercell_at_one_k_point_eV": 0.1, "in_100_atoms_with_four_k_points_eV": 0.07}, "charge_before": 1, "captures": "hole", "zero_phonon_line_eV": 0.31, "relaxation_energy_eV": 0.1, "mean_phonon_energy_meV": null, "huang_rhys_factor": null, "classical_barrier_to_nonradiative_capture_eV": null, "emission_peak_if_radiative_eV": 0.21, "emission_width_at_300_K_eV": 0.17}}}}, "agreement": "The functionals r²SCAN+rVV10, HSE06 and DD-RSH-CAM agree that this defect can turn positive (a donor level), and that it is stable at a charge of +2, +1 and 0. A level counts here however deep it is, and needn't dope the crystal. Further charges may be stable in each. Of the levels that can be compared, (+2/+1) differs most: r²SCAN+rVV10, HSE06 and DD-RSH-CAM put it 75%, 68% and 66% of the way up their gaps, and differ by 9% of the gap. These results aren't independent: the hybrids start from r²SCAN+rVV10's structures and spins, or from each other's, and try no other charge, and r²SCAN+rVV10 takes HSE06's band edges.", "formation_energy_from_the_elements_in_mid_gap": {"about": "The guest comes from its element at 0 K, and any atom that it replaces returns to its own, so no compound limits their chemical potentials. The Fermi level is in the middle of HSE06's gap, and each method has its own lowest charge there. The elements have r²SCAN's structures and magnetic orders in each method, but for weak moments and moves worth under 0.05 eV, and any change that r²SCAN found in a larger supercell is added in each. Unless it's noted otherwise, the r²SCAN and rev-vdW-DF2 values are VASP's, shifted by our DFT code's difference from it on single points in r²SCAN. The HSE06 value comes from the same code and supercells as its levels, with no dispersion forces. The rev-vdW-DF2 value comes from single points in VASP on r²SCAN's structures and spins, at each charge within 0.5 eV of the lowest in r²SCAN. HSE06's and rev-vdW-DF2's formation energies haven't been checked against measurements. HSE06's value rests on elemental Ta, and a hybrid is poorly suited to a metal with partly filled d bands.", "r²SCAN+rVV10": {"program": "VASP, shifted towards our DFT code", "charge": 2, "energy_eV": 0.47}, "HSE06": {"program": "our DFT code", "charge": 2, "energy_eV": 0.24, "by_charge_with_fermi_level_at_valence_band_top_eV": {"+2": -0.39, "+1": 0.04, "0": 0.56}}, "rev-vdW-DF2": {"program": "VASP, shifted towards our DFT code", "charge": 2, "energy_eV": 0.69}, "agreement": {"on_the_sign": "they agree", "spread_eV": 0.45, "spread_as_percent_of_the_mean_size": 96}}, "explaining_quantities": {"about": "These are for the first supercell, and the charges that came out stable, except those whose energy is only an estimate. Each functional relaxes from the last one's structure, and stops once it's predicted to gain under 8 meV more (16 in r²SCAN, after its first step), so distances may be a few hundredths of an Å off its own minimum, or still the last one's. One k-point can split bonds that should be equal, by as much as 6% for a soft centre in a narrow gap, and so a splitting of that size doesn't show a real distortion. A guest's move off its site may be false too. Orbitals are Kohn–Sham ones at the supercell's one k-point, which misses the band edges, and count from that functional's own valence-band top with no correction for the cell's charge, so they aren't transition levels. The nearest atoms needn't all be bonded.", "host_band_edges_on_r²SCAN+rVV10's_structure_with_the_mean_potentials_aligned": {"r²SCAN+rVV10": {"valence_band_top_eV": 0.0, "conduction_band_bottom_eV": 0.44}, "HSE06": {"valence_band_top_eV": -0.16, "conduction_band_bottom_eV": 0.44}}, "host_static_permittivity_in_r²SCAN_principal_values": [27.1, 157.0, 159.9], "r²SCAN+rVV10": {"moments_and_shares": "within VASP's atomic spheres", "nearest_atoms_of_the_replaced_atom_Å": {"Te": [3.05, 3.06, 3.09, 3.22, 3.22, 3.24]}, "by_charge": {"+2": {"nearest_atoms_Å": {"Te": [2.79, 2.82, 2.83, 2.85, 2.87, 2.89]}, "guest_off_its_site_Å": 0.2, "largest_move_of_a_host_atom_Å": 0.41, "the_cell's_moment_μB": 0, "highest_filled_orbital": {"eV": -0.32, "percent_on_the_guest": 5}, "lowest_empty_orbital": {"eV": 0.49, "percent_on_the_guest": 52}}, "+1": {"nearest_atoms_Å": {"Te": [2.78, 2.8, 2.81, 2.88, 2.89, 2.89]}, "guest_off_its_site_Å": 0.19, "largest_move_of_a_host_atom_Å": 0.41, "the_cell's_moment_μB": 1, "moment_on_the_guest_μB": 0.62, "highest_filled_orbital": {"eV": 0.17, "percent_on_the_guest": 52}, "lowest_empty_orbital": {"eV": 0.55, "percent_on_the_guest": 38}}, "0": {"nearest_atoms_Å": {"Te": [2.79, 2.8, 2.81, 2.91, 2.92, 2.93]}, "guest_off_its_site_Å": 0.16, "largest_move_of_a_host_atom_Å": 0.39, "the_cell's_moment_μB": 2, "moment_on_the_guest_μB": 1.02, "highest_filled_orbital": {"eV": 0.35, "percent_on_the_guest": 47}, "lowest_empty_orbital": {"eV": 0.67, "percent_on_the_guest": 24}}}}, "HSE06": {"moments_and_shares": "Hirshfeld's and Voronoi's, in our DFT code", "nearest_atoms_of_the_replaced_atom_Å": {"Te": [3.04, 3.06, 3.08, 3.21, 3.21, 3.23]}, "by_charge": {"+2": {"nearest_atoms_Å": {"Te": [2.77, 2.8, 2.81, 2.81, 2.83, 2.84]}, "guest_off_its_site_Å": 0.24, "largest_move_of_a_host_atom_Å": 0.45, "the_cell's_moment_μB": 0, "highest_filled_orbital": {"eV": -0.31, "percent_on_the_guest": 3}, "lowest_empty_orbital": {"eV": 0.82, "percent_on_the_guest": 32}}, "+1": {"nearest_atoms_Å": {"Te": [2.79, 2.8, 2.81, 2.86, 2.87, 2.87]}, "guest_off_its_site_Å": 0.22, "largest_move_of_a_host_atom_Å": 0.42, "the_cell's_moment_μB": 1, "moment_on_the_guest_μB": 0.75, "highest_filled_orbital": {"eV": 0.16, "percent_on_the_guest": 36}, "lowest_empty_orbital": {"eV": 0.87, "percent_on_the_guest": 22}}, "0": {"nearest_atoms_Å": {"Te": [2.81, 2.81, 2.81, 2.89, 2.9, 2.91]}, "guest_off_its_site_Å": 0.2, "largest_move_of_a_host_atom_Å": 0.38, "the_cell's_moment_μB": 2, "moment_on_the_guest_μB": 1.31, "highest_filled_orbital": {"eV": 0.36, "percent_on_the_guest": 36}, "lowest_empty_orbital": {"eV": 0.96, "percent_on_the_guest": 3}}}}, "DD-RSH-CAM": {"moments_and_shares": "Hirshfeld's and Voronoi's, in our DFT code", "nearest_atoms_of_the_replaced_atom_Å": {"Te": [3.05, 3.06, 3.09, 3.22, 3.22, 3.24]}, "by_charge": {"+2": {"nearest_atoms_Å": {"Te": [2.77, 2.8, 2.81, 2.82, 2.84, 2.85]}, "guest_off_its_site_Å": 0.24, "largest_move_of_a_host_atom_Å": 0.45, "the_cell's_moment_μB": 0, "highest_filled_orbital": {"eV": -0.33, "percent_on_the_guest": 4}, "lowest_empty_orbital": {"eV": 0.63, "percent_on_the_guest": 33}}, "+1": {"nearest_atoms_Å": {"Te": [2.78, 2.8, 2.81, 2.86, 2.87, 2.87]}, "guest_off_its_site_Å": 0.22, "largest_move_of_a_host_atom_Å": 0.43, "the_cell's_moment_μB": 1, "moment_on_the_guest_μB": 0.74, "highest_filled_orbital": {"eV": 0.09, "percent_on_the_guest": 36}, "lowest_empty_orbital": {"eV": 0.68, "percent_on_the_guest": 23}}, "0": {"nearest_atoms_Å": {"Te": [2.8, 2.81, 2.81, 2.89, 2.9, 2.91]}, "guest_off_its_site_Å": 0.2, "largest_move_of_a_host_atom_Å": 0.4, "the_cell's_moment_μB": 2, "moment_on_the_guest_μB": 1.28, "highest_filled_orbital": {"eV": 0.29, "percent_on_the_guest": 36}, "lowest_empty_orbital": {"eV": 0.78, "percent_on_the_guest": 5}}}}}, "structure": {"host": {"relaxed_in": "r²SCAN+rVV10", "relaxed_by": "our DFT code", "cell": {"a": 7.526, "b": 4.339, "c": 10.692, "beta": 103.61}, "sites": [["Bi", "2m", 0.3967, 0, 0.1951], ["Sb", "2n", 0.1013, 0.5, 0.8084], ["Te", "1a", 0, 0, 0], ["Te", "1e", 0.5, 0.5, 0], ["Te", "2m", 0.2064, 0, 0.646], ["Te", "2n", 0.2771, 0.5, 0.3604]], "starting_structure": "an ordered model of a disordered alloy, made by putting other elements into a structure from the Materials Project or the Crystallography Open Database and relaxing it with the learned potential PET-OMat"}, "defect_in_r²SCAN+rVV10": {"supercell_vectors_Å": [[-7.526, 8.678, 0.004], [5.016, 4.339, 10.388], [2.51, 8.678, -10.393]], "the_16_nearest_atoms_from_the_guest_by_charge_Å": {"+2": [["Te", 2.29, -0.01, 1.61], ["Te", -1.18, -1.93, 1.68], ["Te", -1.14, 1.94, 1.71], ["Te", -2.31, 0.0, -1.68], ["Te", 1.17, 2.0, -1.7], ["Te", 1.15, -2.01, -1.72], ["Sb", -3.74, 2.15, 0.17], ["Bi", 0.0, -4.33, 0.18], ["Bi", 0.04, 4.35, 0.19], ["Sb", -3.78, -2.15, 0.15], ["Sb", 3.78, -2.23, 0.11], ["Sb", 3.79, 2.23, 0.15], ["Sb", -1.25, 2.15, -3.89], ["Sb", -1.27, -2.19, -3.87], ["Bi", 2.55, -0.01, -3.9], ["Te", -4.93, -0.01, 1.86]], "+1": [["Te", 2.3, -0.02, 1.56], ["Te", -1.18, -1.94, 1.65], ["Te", -1.13, 1.93, 1.7], ["Te", 1.18, 1.99, -1.71], ["Te", -2.32, -0.01, -1.73], ["Te", 1.15, -2.01, -1.73], ["Sb", -3.71, 2.14, 0.14], ["Bi", 0.02, -4.32, 0.16], ["Bi", 0.03, 4.33, 0.17], ["Sb", -3.77, -2.15, 0.15], ["Sb", 3.78, -2.22, 0.11], ["Sb", 3.79, 2.21, 0.18], ["Sb", -1.26, 2.15, -3.86], ["Sb", -1.25, -2.2, -3.88], ["Bi", 2.54, -0.02, -3.9], ["Te", -4.92, -0.02, 1.84]], "0": [["Te", 2.32, -0.04, 1.55], ["Te", -1.15, 1.94, 1.66], ["Te", -1.18, -1.96, 1.63], ["Te", 1.18, 2.0, -1.75], ["Te", 1.16, -2.03, -1.76], ["Te", -2.35, -0.01, -1.76], ["Sb", -3.73, 2.16, 0.14], ["Bi", 0.02, 4.32, 0.14], ["Bi", 0.01, -4.32, 0.14], ["Sb", -3.76, -2.15, 0.15], ["Sb", 3.78, 2.19, 0.16], ["Sb", 3.78, -2.2, 0.1], ["Sb", -1.28, 2.17, -3.84], ["Sb", -1.25, -2.18, -3.9], ["Bi", 2.52, -0.01, -3.93], ["Te", -4.93, -0.02, 1.82]]}}}, "notes": {"on all the methods": ["Charges from +2 to 0 were calculated, in a supercell of 50 atoms whose images lie 11.5 Å apart. There, at one mean-value k-point, away from Γ, VASP relaxed 29 defect structures with PBEsol, and then, with r²SCAN+rVV10, the best at each charge that the defect held. A relaxation stops, often at its first step in the second functional, once it is predicted to gain under 4 meV more in the first or 8 meV in the second (16 after its first step), and that gain is counted. One that runs out of steps may have up to 50 meV left. The size correction (after Kumagai and Oba) uses a static permittivity of 27 to 160 by axis. Across a direct gap of only 0.47 eV that permittivity may be too large, and so the correction too small. It may also be unconverged. Of the structures in PBEsol, 12 began from random distortions, at charges of +2, +1 and 0. Where PBEsol left other forms near the best there, the lowest few were relaxed in r²SCAN+rVV10 too. That stage found no clearly lower state that is counted.", "Only the nearest neighbours are listed, so longer bonds may be left out.", "Every value leaves out spin–orbit coupling, which in r²SCAN+rVV10 narrows the host's gap by 0.35 eV (78%). It is strong in the 5d shell of Ta, so any level or spin that involves that shell is less sure.", "The host was relaxed with its symmetry kept. On a coarser k-mesh that both codes took, VASP's gap with the supercell's PAW files differs from our DFT code's in HSE06 by −0.069 eV (−11.4%), and in DD-RSH-CAM by −0.055 eV (−11.9%). The conduction-band bottom is set by our DFT code's gap, so depths below it from VASP's cells would change by as much against VASP's own.", "DD-RSH-CAM's share of exact exchange comes from the electronic permittivity in r²SCAN, and wasn't made self-consistent. Fitted to the screening in the random-phase approximation on r²SCAN's bands, its inverse range is 1.17 Å⁻¹.", "Spin–orbit coupling closes the host's gap in r²SCAN, or nearly does, and may invert its bands, so that gap's change may understate how far the edges move.", "The search can still miss a lower structure. In 91 settled defects of a random sample, twelve further random starting structures at each charge that they held lowered the least energy at some Fermi level by over 0.1 eV in 11, in r²SCAN's first supercell. The median of those falls was 0.4 eV (17% of the gap), and the largest 1.9 eV. Counting unstable charges too, 27 of 424 states fell by over 0.1 eV. This record's values include no such further random structures.", "To scale any error here, 0.1 eV is 17% of this crystal's gap in HSE06. The tests and other runs of ours that the methods' notes cite mostly used earlier builds of the programs."], "on r²SCAN+rVV10": ["Aligned by the mean electrostatic potential, HSE06's valence-band top lies 0.16 eV below r²SCAN+rVV10's, and its conduction-band bottom 0.01 eV above r²SCAN+rVV10's, whose gap is 0.44 eV with the supercell's settings. Unless it is said below, a deep level stays put while those edges move, so its depth changes by that edge's shift.", "With r²SCAN+rVV10, VASP also relaxed the states that are stable or nearly so in a larger supercell, of 100 atoms whose images lie 15.1 Å apart, and corrected them likewise. That changed their energies by +0.18 eV at +2, +0.17 eV at +1 and +0.08 eV at 0. In that cell they and the perfect crystal were last relaxed with four k-points in place of one, which by itself changed their energies by up to 0.04 eV. The results include those changes, while the structures and the relaxation that follows a capture are the first cell's. Any other charge takes the change of the nearest one that was repeated. Counting from the valence-band top, the first cell alone gave (+2/+1) at 0.46 eV; (+1/0) at 0.60 eV. A still larger cell might move the formation energy by up to as much again, either way.", "At a charge of +2, it has 6 Te at 2.79 to 2.89 Å, where Bi had 6 Te at 3.06 to 3.23 Å. At a charge of +1, with one unpaired electron and 65% of the atoms' spin on one Ta, it has 6 Te at 2.78 to 2.89 Å, where Bi had 6 Te at 3.06 to 3.23 Å. At a charge of 0, with two unpaired electrons and 59% of the atoms' spin on one Ta, it has 6 Te at 2.79 to 2.93 Å, where Bi had 6 Te at 3.06 to 3.23 Å.", "These energies put the crystal 2 meV per atom above its competing phases of other formulas, which is within the functional's error, so it is taken as level with them, which narrows the chemical potentials' range or fixes them.", "At a charge of +1 the defect can capture a hole from the valence-band top, which frees 0.45 eV. The atoms then move, by 1.7 amu^½ Å in mass-weighted distance, and give 0.10 eV to phonons, so the emission peaks at 0.34 eV. Of that relaxation, 0.06 eV is the correction for the cell's size, mostly for the ions' polarisation beyond it. The motion and its forces are only those within the cell. They relax too little within the cell for the phonons' energy to be told from noise, but by a classical estimate the band is 0.17 eV wide at half its height at 300 K. As it came, that energy is 15 meV, for a Huang–Rhys factor of 6.8, which is only for information. The two states' parabolas cross 0.29 eV up, which is the classical barrier to capture without light. Any error in HSE06's gap passes into these energies. This isn't the light of a transition within Ta's own d or f shells, which wasn't calculated. With so little relaxation the barrier can't be told from noise either. In our tests of an earlier version of this method in GaN, emission peaks were 0.15 to 0.9 eV too low, or 4 to 26% of its gap.", "Where Ta has a partly filled d or f shell, its levels are less sure, since r²SCAN misplaces such a shell. No run was made at a negative charge, since the search stops where PBEsol shows no level of the defect's own for more electrons, so such a state isn't ruled out.", "The charge +1 is stable by only 0.03 eV, which is within this method's error, so it may not be stable at all.", "The chemical potentials rest on energies at 0 K in r²SCAN+rVV10, by our DFT code, of the elements, the host and any competing phases, each relaxed within its symmetry and searched for lower magnetic states in small cells. Those phases were picked from lists of known and predicted crystals by earlier calculations and learned potentials' estimates, so one may have been missed. Unmeasured cells that seem to be only the host with a little of the guest weren't counted."], "on HSE06": ["Our DFT code then relaxed the perfect cell and three of the defect's structures in HSE06, on the same lattice but without dispersion forces. The perfect cell's atoms moved by up to 0.05 Å, which gained 0.05 eV, and the defect's structures were given the same moves beforehand. The valence-band top and the gap of 0.63 eV are HSE06's by our DFT code for the crystal's own cell, whose atoms were relaxed likewise, but on a k-mesh and with its symmetry kept. That widened the gap by 0.03 eV.", "At each structure's end our DFT code searched for a lower electronic state, with the net spin free. The atoms were held in that search, so it can miss a state that is lower only once they have moved. For the states that count it found none more than 0.03 eV lower.", "With r²SCAN+rVV10, VASP also relaxed the states that are stable or nearly so in a larger supercell, of 100 atoms whose images lie 15.1 Å apart, and corrected them likewise. That changed their energies by +0.18 eV at +2, +0.17 eV at +1 and +0.08 eV at 0. In that cell they and the perfect crystal were last relaxed with four k-points in place of one, which by itself changed their energies by up to 0.04 eV. HSE06 wasn't run in that cell, and its energies at those charges are given the same changes. Any other charge takes the change of the nearest one that was repeated.", "As the Fermi level rises through the gap, the defect's charge goes from +2 to +1, then 0. (+2/+1) lies 0.43 eV above the valence-band top and 0.20 eV below the conduction-band bottom. (+1/0) lies 0.52 eV above the valence-band top and 0.11 eV below the conduction-band bottom. No negative state was found to be stable in the gap.", "Counting from the valence-band top, the study from r²SCAN+rVV10's energies, in HSE06's gap of 0.60 eV on r²SCAN's structure, has (+2/+1) at 0.45 eV; (+1/0) at 0.51 eV.", "At a charge of +2, it has 6 Te at 2.77 to 2.84 Å, where Bi had 6 Te at 3.06 to 3.22 Å. At a charge of +1, with one unpaired electron and 70% of the atoms' spin on one Ta, it has 6 Te at 2.79 to 2.87 Å, where Bi had 6 Te at 3.06 to 3.22 Å. At a charge of 0, with two unpaired electrons and 64% of the atoms' spin on one Ta, it has 6 Te at 2.81 to 2.91 Å, where Bi had 6 Te at 3.06 to 3.22 Å.", "The defect's own relaxation in HSE06 gained 0.04 eV at +2, 0.01 eV at +1 and 0.01 eV at 0.", "At a charge of +1 the defect can capture a hole from the valence-band top, which frees 0.43 eV. The atoms then move, by 1.8 amu^½ Å in mass-weighted distance, and give 0.11 eV to phonons, so the emission peaks at 0.32 eV. Of that relaxation, 0.05 eV is the correction for the cell's size, mostly for the ions' polarisation beyond it. The motion and its forces are only those within the cell. They relax too little within the cell for the phonons' energy to be told from noise, but by a classical estimate the band is 0.18 eV wide at half its height at 300 K. As it came, that energy is 14 meV, for a Huang–Rhys factor of 7.4, which is only for information. The two states' parabolas cross 0.25 eV up, which is the classical barrier to capture without light. Any error in HSE06's gap passes into these energies. This isn't the light of a transition within Ta's own d or f shells, which wasn't calculated. With so little relaxation the barrier can't be told from noise either. This hybrid's light, as it's calculated here, wasn't checked against measurement.", "Where Ta has a partly filled d or f shell, its levels are less sure, since its starting structures and spins come from semilocal functionals, and a hybrid too can misplace such a shell. No run was made at a negative charge, since the search stops where PBEsol shows no level of the defect's own for more electrons, so such a state isn't ruled out.", "The charge +1 is stable by only 0.05 eV, which is within this method's error, so it may not be stable at all."], "on DD-RSH-CAM": ["Our DFT code then relaxed the perfect cell and three of the defect's structures in DD-RSH-CAM, on the same lattice but without dispersion forces. The perfect cell's atoms moved by up to 0.02 Å, which gained 0.00 eV, and the defect's structures were given the same moves beforehand. The valence-band top and the gap of 0.47 eV are DD-RSH-CAM's by our DFT code for the crystal's own cell, whose atoms were relaxed likewise, but on a k-mesh and with its symmetry kept. That widened the gap by 0.01 eV. DD-RSH-CAM's share of exact exchange falls from 100% at short range to 3% at long range, which is the inverse of the crystal's electronic permittivity, and is half way between at 0.4 Å.", "At each structure's end our DFT code searched for a lower electronic state, with the net spin free. The atoms were held in that search, so it can miss a state that is lower only once they have moved. For the states that count it found none more than 0.03 eV lower.", "With r²SCAN+rVV10, VASP also relaxed the states that are stable or nearly so in a larger supercell, of 100 atoms whose images lie 15.1 Å apart, and corrected them likewise. That changed their energies by +0.18 eV at +2, +0.17 eV at +1 and +0.08 eV at 0. In that cell they and the perfect crystal were last relaxed with four k-points in place of one, which by itself changed their energies by up to 0.04 eV. DD-RSH-CAM wasn't run in that cell, and its energies at those charges are given the same changes. Any other charge takes the change of the nearest one that was repeated.", "As the Fermi level rises through the gap, the defect's charge goes from +2 to +1, then 0. (+2/+1) lies 0.31 eV above the valence-band top and 0.16 eV below the conduction-band bottom. (+1/0) lies 0.39 eV above the valence-band top and 0.08 eV below the conduction-band bottom. No negative state was found to be stable in the gap.", "Counting from the valence-band top, the study from r²SCAN+rVV10's energies, in HSE06's gap of 0.6 eV, has (+2/+1) at 0.45 eV; (+1/0) at 0.51 eV. That puts (+2/+1) 0.16 eV and (+1/0) 0.09 eV below HSE06's conduction-band bottom.", "At a charge of +2, it has 6 Te at 2.77 to 2.85 Å, where Bi had 6 Te at 3.06 to 3.23 Å. At a charge of +1, with one unpaired electron and 70% of the atoms' spin on one Ta, it has 6 Te at 2.78 to 2.87 Å, where Bi had 6 Te at 3.06 to 3.23 Å. At a charge of 0, with two unpaired electrons and 63% of the atoms' spin on one Ta, it has 6 Te at 2.80 to 2.91 Å, where Bi had 6 Te at 3.06 to 3.23 Å.", "The defect's own relaxation in DD-RSH-CAM gained 0.03 eV at +2, 0.01 eV at +1 and 0.01 eV at 0.", "At a charge of +1 the defect can capture a hole from the valence-band top, which frees 0.31 eV. The atoms then move, by 1.7 amu^½ Å in mass-weighted distance, and give 0.10 eV to phonons, so the emission peaks at 0.21 eV. Of that relaxation, 0.05 eV is the correction for the cell's size, mostly for the ions' polarisation beyond it. The motion and its forces are only those within the cell. They relax too little within the cell for the phonons' energy to be told from noise, but by a classical estimate the band is 0.17 eV wide at half its height at 300 K. As it came, that energy is 14 meV, for a Huang–Rhys factor of 6.9, which is only for information. The two states' parabolas cross 0.12 eV up, which is the classical barrier to capture without light. Any error in DD-RSH-CAM's gap passes into these energies. This isn't the light of a transition within Ta's own d or f shells, which wasn't calculated. With so little relaxation the barrier can't be told from noise either. This hybrid's light, as it's calculated here, wasn't checked against measurement.", "Where Ta has a partly filled d or f shell, its levels are less sure, since its starting structures and spins come from semilocal functionals, and a hybrid too can misplace such a shell. No run was made at a negative charge, since the search stops where PBEsol shows no level of the defect's own for more electrons, so such a state isn't ruled out.", "The charge +1 is stable by only 0.04 eV, which is within this method's error, so it may not be stable at all."]}, "run_times": ["HSE06 single point, with a search for lower states, in our DFT code (50 atoms): 13 s on one H100.", "HSE06 relaxation, with a search for lower states, in our DFT code, 4 runs (50 atoms): 161 to 3,711 s each on 8 vCPUs (AMD EPYC, Intel Xeon).", "HSE06 band edges of the host in our DFT code (10 atoms): 12 s on 16 vCPUs (AMD EPYC).", "HSE06 relaxation of the host's own cell in our DFT code (10 atoms): 47 s on 8 vCPUs (AMD EPYC).", "HSE06 band edges of the host in our DFT code (10 atoms): 24 s on 8 vCPUs (AMD EPYC).", "DD-RSH-CAM single point, with a search for lower states, in our DFT code, 2 runs (50 atoms): 219 to 344 s each on 8 vCPUs (AMD EPYC, Intel Xeon).", "DD-RSH-CAM relaxation, with a search for lower states, in our DFT code, 4 runs (50 atoms): 155 to 1,203 s each on 8 vCPUs (AMD EPYC, Intel Xeon).", "DD-RSH-CAM band edges of the host in our DFT code (10 atoms): 14 s on 16 vCPUs (AMD EPYC).", "DD-RSH-CAM relaxation of the host's own cell in our DFT code (10 atoms): 58 s on 8 vCPUs (AMD EPYC).", "DD-RSH-CAM band edges of the host in our DFT code (10 atoms): 74 s on 8 vCPUs (Intel Xeon).", "HSE06 single point, with a search for lower states, in our DFT code (50 atoms): 177 s on 8 vCPUs (AMD EPYC).", "HSE06 single point of a reference in our DFT code, 2 runs (1 to 2 atoms): 13 to 16 s each on 8 vCPUs (AMD EPYC).", "r²SCAN+rVV10 single point, with a search for lower states, in our DFT code, 4 runs (50 atoms): 89 to 379 s each on 8 vCPUs (Intel Xeon).", "r²SCAN+rVV10 single point of a reference in our DFT code, 2 runs (1 to 2 atoms): 6 s each on 8 vCPUs (Intel Xeon).", "G₀W₀ of the host in our DFT code (10 atoms): 101 s on 16 vCPUs (Intel Xeon).", "G₀W₀ of a doped supercell in our DFT code (50 atoms): 133 s on 16 vCPUs (AMD EPYC)."]}